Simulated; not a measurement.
{"formula": "MgCN2", "space_group": "R-3m", "property": "band gap's change with temperature", "method": {"name": "the non-adiabatic theory of Allen, Heine and Cardona, with r²SCAN's electrons and harmonic phonons from displaced atoms in a supercell", "program": "VASP 6.6.1, with our DFT code for the Born charges and the electronic permittivity; UPET 0.3.1 for the learned potentials; phonopy 4.13.0 to test the phonons; and our own scripts for the force constants, the longest polar waves and Fröhlich's estimate", "known_error": "In our tests on tetrahedral group IV, III–V and II–VI semiconductors, 12 slopes near 300 K were typically 12% off measurement, mostly too gentle, and 15 zero-point shifts 40% off (most against the values in Miglio et al., arXiv:2011.12765), mostly too large in size, but other crystals may err far more: in LiH the method missed nearly all of the gap's measured fall from 0 to 300 K."}, "notes": ["Each shift, and each change of the cell, is from the static crystal, whose atoms are at rest. A band edge's shift is positive upward in energy. The edges' wave vectors are the ground state's, and a real or warm crystal may order its valleys otherwise. Excitons, spin–orbit coupling and the phonons' anharmonicity are left out.", "The phonons were calculated in one supercell, of 108 atoms and with one wave vector for its electrons, and interpolated to a mesh of 36×36×36, with a correction for longer polar waves.", "A broadening of the levels by 20 meV leaves the polar phonons' part of the slope unsure by about 20%, and usually too steep.", "Fröhlich's binding, αħω, is what the field of the polar phonons alone would give a carrier at its band edge, and is only for comparison. Its mass is the square of the mean of √m over directions and over the edge's bands, a polar phonon's energy from the edge.", "A band edge's k is in the reciprocal vectors of the cell that is given.", "The remaining notes are on the crystal's structure and ground state.", "The gap in r²SCAN is typically 20 to 30% too narrow, by our tests."], "caution": "Some of these results are doubtful; see the notes after them.", "structure": {"cell": {"a": 3.264, "c": 14.125}, "sites": [["Mg", "3a", 0, 0, 0], ["C", "3b", 0, 0, 0.5], ["N", "6c", 0, 0, 0.4134]], "relaxed_in": "r²SCAN", "starting_structure": "a calculated one from the Materials Project"}, "values": {"slope_at_300_K_meV_per_K": null, "zero_point_shift_meV": null, "shift_at_300_K_meV": null, "change_from_0_to_300_K_meV": null, "band_gap_at_300_K_in_r²SCAN_eV": null, "by_vibrations_at_a_fixed_lattice": {"slope_at_300_K_meV_per_K": -0.7, "zero_point_shift_meV": -562, "shift_at_300_K_meV": -666}, "valence_edge_at_a_fixed_lattice": {"at": "the zone-boundary point k = (0, 0, 1.5)", "slope_at_300_K_meV_per_K": 0.38, "zero_point_shift_meV": 263, "shift_at_300_K_meV": 323}, "conduction_edge_at_a_fixed_lattice": {"at": "the zone-boundary point k = (0.5, 0, 0.5)", "slope_at_300_K_meV_per_K": -0.32, "zero_point_shift_meV": -298, "shift_at_300_K_meV": -342}, "frohlich_coupling": {"hole": 3.3, "electron": 2.7}, "frohlich_binding_meV": {"hole": 235, "electron": 195}, "frohlich_mass_m_e": {"hole": 1.5, "electron": 1.0}, "mean_electronic_permittivity": 3.2, "mean_static_permittivity": 8.0, "mean_polar_phonon_meV": 72, "mean_phonon_meV": 74, "rms_displacement_along_one_axis_pm": {"C": {"0 K": 5.5, "300 K": 8.2}, "N": {"0 K": 6.0, "300 K": 9.3}, "Mg": {"0 K": 5.3, "300 K": 8.7}}}, "ground_state": {"method": "r²SCAN", "program": "our DFT code", "energy_above_hull_meV_per_atom": 0, "band_gap_eV": 4.29, "magnetic_order": "none"}, "notes_on_the_results": {"notes": ["The crystal distorts, or has imaginary modes at rest or under a slight strain, in the learned potential PET-OMAD, which relaxes the structure in place of DFT.", "The thermal expansion is left out, since in the learned potential PET-MAD, which relaxes the structure in place of DFT, the crystal's phonons, averaged over its pulls and pushes, have an imaginary mode of 72i cm⁻¹.", "It may be unstable, or turn so under a slight strain, but a potential can also invent such a mode.", "Without the expansion there are no totals, and the values at a fixed lattice aren't those of a real crystal.", "Halving that mesh moves the shifts at 0 and 300 K by 3 and 8 meV, and the slope by 0.05 meV/K.", "In VASP's runs for the vibrations, the gap between the wave vectors of the ground state's edges is 4.25 eV before any shift.", "The remaining notes are on the crystal's structure and ground state.", "Learned potentials relaxed some other structures of this formula and put them higher, and DFT didn't calculate them, so one may still be lower."]}, "run_times": {"this_property": ["Our DFT code, r²SCAN single point (4 atoms, 196 k-points): 3 s on 4 vCPUs (AMD EPYC).", "Our DFT code, r²SCAN DFPT permittivity and Born charges with their ground state (4 atoms, 196 k-points, 256-point k-mesh for the field's response in a reduced basis): 36 s on 4 vCPUs (AMD EPYC).", "The learned potential PET-OMAD, relaxation, and quasi-harmonic phonons in supercells (4-atom unit cell): 2.1 min on 4 vCPUs (AMD EPYC).", "The learned potential PET-MAD, relaxation, and quasi-harmonic phonons in supercells (4-atom unit cell): 85 s on 4 vCPUs (Intel Xeon)."]}}